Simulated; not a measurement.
{"formula": "LuCoC", "space_group": "P4_2/mmc", "property": "surface energy and work function", "of": {"face": "(0 0 1)", "terminations": ["half a plane of Lu, with CoC at 1.65 Å beneath it as cut", "half a plane of Lu, with CoC at 1.65 Å beneath it as cut"]}, "method": {"name": "r²SCAN on a slab", "program": "dft", "known_error": "In our r²SCAN tests on four faces of Fe and Ni, work functions were 0.25 to 1.0 eV too low, and Fe's mean surface energy matched measurement; other magnets' are untested."}, "notes": ["The slab was started in the crystal's magnetic order, and no other was tried at the face.", "The surface stress is rough: in our test on one face of a metal, it went from 0.8 to 1.9 N/m with the mesh and the thickness.", "The moments are sizes, for each element's outermost atoms, however deep those lie. Each is within a sphere whose radius is about 0.4 of its atom's shortest bond, so a change in that bond at the face changes the value by that alone.", "The cut leaves half of one plane on each side, and a face that ends in a whole plane can have very different values.", "The cut breaks 30.9 Lu–Co (3.03 to 3.04 Å), 15.4 Lu–C (2.44 Å) and 7.7 Lu–Lu (3.30 Å) bonds per nm², for the two new faces together.", "The slab's two sides end in the same planes, but their atoms may lie differently, so its energy and stress are their means, and any pair of numbers has one for each.", "The slab is bare and stoichiometric. A learned potential (PET-OMat) chose its cut and starting positions, from which r²SCAN relaxed it, with its middle held. A reconstruction may have been missed, and no other thickness was tried.", "The remaining notes are on the crystal's structure and ground state.", "r²SCAN can give a metal moments that are too large, or that the real one lacks, and can choose the wrong order."], "structure": {"cell": {"a": 3.598, "c": 6.606}, "sites": [["Lu", "2e", 0, 0, 0.25], ["Co", "2b", 0.5, 0.5, 0], ["C", "2c", 0, 0.5, 0]], "relaxed_in": "r²SCAN", "starting_structure": "a calculated one from the Materials Project", "slab": {"atoms": 48, "thickness_A": 13.2, "surface_cell": {"a": 7.2, "b": 7.2, "gamma": 90.0}}}, "values": {"mean_surface_energy_J_per_m2": 2.39, "work_function_eV": [3.21, 3.03], "mean_tensile_surface_stress_averaged_over_directions_N_per_m": 0.4, "outer_atoms_move_out_from_slab_middle_A": [{"Lu": -0.31}, {"Lu": -0.12}], "moment_within_spheres_of_topmost_atoms_μB": [{"Co": {"least": 0.55, "greatest": 1.52}}, {"Co": 1.26}], "their_moment_within_spheres_in_the_crystal_μB": [{"Co": 1.31}, {"Co": 1.31}]}, "ground_state": {"method": "r²SCAN", "program": "dft", "energy_above_hull_meV_per_atom": 0, "magnetic_order": "antiferromagnetic"}, "notes_on_the_results": {"notes": ["Another cut of this face gives 2.37 J/m², as the mean of its two sides.", "Another cut of this face gives 2.36 J/m²."]}, "run_times": {"this_property": ["The learned potential PET-OMat, first guess at the structure, which DFT may not use (24 atoms): 12 s on 4 vCPUs (AMD EPYC).", "The learned potential PET-OMat, screening and relaxations of candidate slabs, 4 runs (at most 96 atoms): from 91 s (1 face) to 7.3 min (7 faces) on 16 vCPUs (AMD EPYC), summing to 15 min.", "r²SCAN relaxation in a fixed cell, unfinished (72 atoms, 18 k-points, spin-polarised, cell with vacuum): 5.0 h on 16 vCPUs (AMD EPYC).", "r²SCAN relaxation in a fixed cell, 6 runs (spin-polarised, cell with vacuum): from 2.5 min (48 atoms, 36 k-points, 5 steps) to 17 min (72 atoms, 18 k-points, 8 steps) on 16 vCPUs, summing to 50 min.", "r²SCAN single point, 9 runs (spin-polarised): from 1.9 min (48 atoms, 64 k-points, cell with vacuum) to 14 min (72 atoms, 64 k-points, cell with vacuum) on 16 vCPUs, summing to 59 min.", "Together these used 113 vCPU-hours.", "These runs were for 7 cuts of its faces together."]}}